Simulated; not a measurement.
{"formula": "GaAlAsP", "space_group": "R3m", "property": "relaxed structure and formation energy", "method": {"name": "r²SCAN", "program": "dft", "known_error": "On compounds other than oxides and halides in our tests, it missed measured formation enthalpies by 0.06 eV per atom and volumes by 1.6% on average. Its competing phases and elements may have used any of our builds. Put on one zero, their energies agreed within 0.13 meV per atom in nine of ten, but about one magnetic run in fifty ended in another state."}, "notes": ["A learned potential took the relaxation's first steps, and DFT finished it. No distortion of lower symmetry was looked for, except any that an order of spins or orbitals brings, so the crystal may be unstable against one.", "The hull is built from a list of measured and predicted phases of these elements, in the same method. Most of those were relaxed by a learned potential and then loosely by DFT, which in a few left the potential's cell as it was.", "Our list of phases has no other structure of this formula, so none was compared.", "The gap in r²SCAN is typically 20 to 30% too narrow, by our tests."], "structure": {"cell": {"a": 3.937, "c": 19.294}, "sites": [["Ga", "3a", 0, 0, 0], ["Al", "3a", 0, 0, 0.4957], ["As", "3a", 0, 0, 0.8729], ["P", "3a", 0, 0, 0.3728]], "relaxed_in": "r²SCAN", "before_relaxation": {"source": "a calculated one from the Alexandria database", "space_group": "R3m", "cell": {"a": 3.975, "c": 19.472}, "sites": [["Ga", "3a", 0, 0, 0], ["Al", "3a", 0, 0, 0.4951], ["As", "3a", 0, 0, 0.8724], ["P", "3a", 0, 0, 0.3728]]}}, "values": {"formation_energy_eV_per_atom": -0.568, "energy_above_hull_meV_per_atom": 32, "cohesive_energy_eV_per_atom": 3.74, "band_gap_eV": 1.69, "gap_is_direct": true, "least_direct_gap_eV": 1.69, "density_g_per_cm3": 3.9, "volume_Å3_per_atom": 21.59, "magnetic_order": "none", "dimensions_of_bonding": 3, "is_polar": true, "nearest_neighbours_Å": {"Al–P": 2.37, "Ga–P": 2.4, "Al–As": 2.43}, "neighbours": {"Ga": "3 P at 2.40 Å and 1 As at 2.45 Å [GaP₃As tetrahedron]", "Al": "1 P at 2.37 Å and 3 As at 2.43 Å [AlPAs₃ tetrahedron]", "As": "3 Al at 2.43 Å and 1 Ga at 2.45 Å", "P": "1 Al at 2.37 Å and 3 Ga at 2.40 Å"}, "shortest_distances_of_other_pairs_Å": {"Ga–Al": 3.87, "Ga–Ga": 3.94, "Al–Al": 3.94}, "lowest_mixture_of_other_formulas": [{"formula": "AlP", "space_group": "F-43m", "share_of_atoms": 0.5, "formation_energy_eV_per_atom": -0.746, "structure_is_from": "the Materials Project"}, {"formula": "GaAs", "space_group": "F-43m", "share_of_atoms": 0.5, "formation_energy_eV_per_atom": -0.454, "structure_is_from": "the Materials Project"}], "energy_above_that_mixture_meV_per_atom": 32}, "notes_on_the_results": {"notes": ["Through its 1 As and 3 P, Ga shares corners with 6 Ga (Ga–P–Ga 110°) and 6 Al. Through its 3 As and 1 P, Al shares corners with 6 Ga and 6 Al (Al–As–Al 108°).", "The formation energy is relative to α-Ga, fcc Al, black As (not its usual form) and black P (measured enthalpies usually start from red P or else from white P, which lies higher).", "No moments survive from a start with parallel spins.", "The band gap is direct, at Γ."]}, "run_times": {"relaxation_and_ground_state": ["The learned potential PET-MAD, first guess at the structure, which DFT may not use (4 atoms): 13 s on 4 vCPUs (AMD EPYC).", "r²SCAN single point, 2 runs (4 atoms): 7 s (500 k-points) and 8 s (108 k-points, spin-polarised) on 4 vCPUs (AMD EPYC).", "r²SCAN relaxation (4 atoms, 108 k-points, 5 steps): 8 s on 4 vCPUs (AMD EPYC).", "r²SCAN single point with band energies, 2 runs (4 atoms, 108 k-points): 5 s (bands at 8 k-points) and 10 s (bands at 88 k-points) on 4 vCPUs (AMD EPYC).", "Together these used 3.4 vCPU-minutes."]}}